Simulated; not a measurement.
{"formula": "Y2FeAu", "space_group": "P4/mmm", "property": "electric field gradients and quadrupole couplings", "method": {"name": "r²SCAN", "program": "dft", "known_error": "These runs use the DFT code's usual PAW data, as the ground state did."}, "notes": ["The gradients are for atoms at rest. Vzz is the tensor's principal value of largest size. A coupling is the size of eQVzz/h, for the isotope's tabulated quadrupole moment Q (Stone, IAEA, INDC(NDS)-0833, 2021).", "Spin–orbit coupling is left out, which can move the gradients at and beside Au. In our tests it moved some heavy elements' by next to nothing, and Bi's in Bi₂Se₃ by over half.", "The gradients are those of the magnetic state, whose order, uneven filling of the orbitals or slight distortion can give a site a gradient or an asymmetry that the structure's symmetry forbids. Where it makes a site's atoms differ, the largest is given. An NQR line leaves out the hyperfine field of that order, which would split it.", "The remaining notes are on the crystal's structure and ground state.", "r²SCAN puts the magnetic metals Cr, Fe and Co too low in energy beside many of their compounds, so one that has been made can seem unstable, most of all where that element is among its competing phases.", "r²SCAN can give a metal moments that are too large, or that the real one lacks, and can choose the wrong order."], "caution": "Some of these results are doubtful; see the notes after them.", "structure": {"cell": {"a": 3.491, "c": 7.244}, "sites": [["Y", "2g", 0, 0, 0.2438], ["Fe", "1c", 0.5, 0.5, 0], ["Au", "1d", 0.5, 0.5, 0.5]], "relaxed_in": "r²SCAN", "starting_structure": "a guess, made by putting other elements into a known structure and scaling its cell"}, "values": {"sites": {"Y": {"Vzz_1e21_V_per_m2": -0.03}, "Fe": {"Vzz_1e21_V_per_m2": -8.06, "asymmetry": 0.0}, "Au": {"Vzz_1e21_V_per_m2": -18.4, "asymmetry": 0.0, "Vzz_axis": "along c", "isotope": "197Au", "quadrupole_coupling_size_MHz": 243, "highest_NQR_line_MHz": 122}}}, "ground_state": {"method": "r²SCAN", "program": "dft", "energy_above_hull_meV_per_atom": 195, "magnetic_order": "antiferromagnetic"}, "notes_on_the_results": {"notes": ["By Löwdin's projections in the DFT code, Au's d orbitals hold 9.60 electrons, and dxy + dx²−y² − (dxz + dyz)/2 − dz² is +0.02, with z along the axis of Vzz. These counts move charge from anions to cations, so they compare only between sites with like neighbours, and to about 0.03 electron. A positive imbalance makes Vzz more positive, but uneven p orbitals, which aren't counted, often outweigh it.", "The gradient at Au is less sure than the known error says. Those of linear gold(I) were 11 to 38% too small, and those of square-planar gold(III) up to 1.9 mm/s off, most of all where the measured one is near zero.", "At Y and Fe, a coarser mesh of k-points may change the gradient by up to a quarter, or by 0.04 × 10²¹ V/m² where it is small.", "At Y the asymmetry comes out as 0.00. Only Vzz is given as a value, and it shows only that the gradient is near zero, since in a metal so small a one may be mostly the k-mesh's noise."]}, "run_times": {"this_property": ["r²SCAN single point with electric field gradients (8 atoms, 2,312 k-points, spin-polarised): 59 s on 16 vCPUs (Intel Xeon).", "r²SCAN single point with electric field gradients on a coarser k-mesh as a check (8 atoms, 972 k-points, spin-polarised): 4.1 min on 4 vCPUs (Intel Xeon).", "r²SCAN single point (8 atoms, 1,176 k-points, spin-polarised): 2.2 min on 16 vCPUs (AMD EPYC).", "Together these used 67 vCPU-minutes."]}}